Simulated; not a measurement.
{"formula": "Sc2Se3", "space_group": "C2/c", "property": "lattice thermal conductivity", "of": {"temperature_K": 300}, "method": {"name": "the phonons' Boltzmann equation with three-phonon, four-phonon and isotope scattering, and wave-like tunnelling between branches, on forces from r²SCAN", "program": "The DFT code, phono3py 4.13 and FourPhonon 1.3, with our own scripts for the force constants", "known_error": "In our test of r²SCAN near 300 K on 44 crystals that are bonded in three dimensions, it lay typically 13% above single crystals' measured values and 50% above polycrystals', and one in ten was off by a factor of 2."}, "notes": ["The conductivity is a mean over directions, for the perfect lattice as it is at 0 K, whether or not that survives to this temperature.", "The force constants were fitted to the forces in 142 randomly displaced supercells, with Born charges found by perturbation theory with r²SCAN.", "The strongest bonds set the cubic forces' share, which says little of a loosely held atom.", "The carriers' medians are weighted by the heat that each mode carries, and that of the free path needn't be the product of the other two. These medians follow whichever modes still carry the heat, so more scattering can raise them.", "Branches are counted from the lowest at each wavevector.", "The phonons' mesh has 990 wavevectors, and a listed mode's share of the heat is that of all its equivalent wavevectors together. The modes nearest Γ also stand for the longer waves that the mesh misses, so their shares, and those of the lowest frequencies, depend on the mesh.", "Tunnelling between branches is in the conductivity, and is left out of the shares of the heat and of the medians.", "An element's sites are numbered in the order in which the structure lists them.", "Wavevectors q are in the reciprocal axes of the conventional cell."], "caution": "The crystal's structure or ground state is in some doubt; see the notes after the results.", "values": {"conductivity_W_per_m_K": 3.9, "conductivity_by_axis_W_per_m_K": {"a": 3.7, "b": 3.6, "c": 4.4}, "isotopically_pure_conductivity_W_per_m_K": 4.0, "conductivity_in_100_nm_grains_W_per_m_K": 2.5, "conductivity_by_axis_within_one_100_nm_grain_W_per_m_K": {"a": 2.1, "b": 2.4, "c": 2.9}, "frequency_below_which_heat_is_carried_in_100_nm_grains_cm-1": {"50%": 62, "90%": 165}, "percent_of_heat_by_the_lowest_three_branches_in_100_nm_grains": 62, "lattice_thermal_diffusivity_mm2_per_s": 2.4, "isochoric_heat_capacity_MJ_per_m3_K": 1.62, "heat_carriers": {"median_free_path_nm": 38, "median_speed_km_per_s": 2.4, "median_lifetime_ps": 14, "percent_of_heat_capacity_that_carries_half_the_heat": 0.94}, "frequency_below_which_heat_is_carried_cm-1": {"50%": 46, "90%": 124}, "percent_of_heat_by_frequency_cm-1": {"0 to 20": 12, "20 to 40": 31, "40 to 60": 22, "60 to 80": 12, "80 to 100": 8, "100 to 120": 4, "120 to 140": 2, "140 to 160": 2, "160 to 180": 2, "over 180": 5}, "percent_of_heat_by_branch": {"1": 33, "2": 23, "3": 19, "4": 4, "5": 3, "6": 3, "7 to 30": 15}, "modes_that_carry_the_most_heat": [{"branch": 2, "at": "q = (1/9, 0, −1/11)", "equivalent_wavevectors": 2, "frequency_cm-1": 17, "speed_km_per_s": 2.6, "lifetime_ps": 320, "percent_of_heat": 3.7}, {"branch": 1, "at": "q = (1/9, 0, −1/11)", "equivalent_wavevectors": 2, "frequency_cm-1": 16, "speed_km_per_s": 2.6, "lifetime_ps": 290, "percent_of_heat": 3.2}, {"branch": 1, "at": "q = (0, 1/5, 0)", "equivalent_wavevectors": 2, "frequency_cm-1": 15, "speed_km_per_s": 2.5, "lifetime_ps": 260, "percent_of_heat": 3.1}, {"branch": 3, "at": "q = (0, 0, 1/11)", "equivalent_wavevectors": 2, "frequency_cm-1": 24, "speed_km_per_s": 4.9, "lifetime_ps": 76, "percent_of_heat": 2.6}, {"branch": 3, "at": "q = (1/9, 0, 0)", "equivalent_wavevectors": 2, "frequency_cm-1": 25, "speed_km_per_s": 4.2, "lifetime_ps": 70, "percent_of_heat": 2.2}, {"branch": 1, "at": "q = (1/9, 1/5, 0)", "equivalent_wavevectors": 4, "frequency_cm-1": 21, "speed_km_per_s": 2.5, "lifetime_ps": 110, "percent_of_heat": 2.1}, {"branch": 3, "at": "q = (0, 1/5, 0)", "equivalent_wavevectors": 2, "frequency_cm-1": 28, "speed_km_per_s": 4.8, "lifetime_ps": 36, "percent_of_heat": 1.6}, {"branch": 1, "at": "q = (0, 1/5, 1/11)", "equivalent_wavevectors": 4, "frequency_cm-1": 20, "speed_km_per_s": 2.7, "lifetime_ps": 62, "percent_of_heat": 1.3}], "heat_capacity_weighted_anharmonic_linewidth_percent_of_frequency": 1.6, "cubic_forces_at_classical_thermal_displacements_percent_of_harmonic": 19, "four_phonon_percent_of_heat_carrying_phonons_scattering": 7, "tunnelling_percent_of_conductivity": 5}, "structure": {"cell": {"a": 6.744, "b": 11.489, "c": 6.634, "beta": 109.78}, "sites": [["Sc", "4e", 0, 0.2464, 0.25], ["Sc", "4e", 0, 0.5876, 0.25], ["Se", "4c", 0.25, 0.25, 0], ["Se", "8f", 0.2371, 0.4135, 0.5006]], "relaxed_in": "r²SCAN", "starting_structure": "a calculated one from the Alexandria database"}, "ground_state": {"method": "r²SCAN", "program": "dft", "energy_above_hull_meV_per_atom": 35, "magnetic_order": "none"}, "notes_on_the_results": {"notes": ["The conductivity would be 8% higher without four-phonon scattering, and unchanged in the relaxation-time approximation.", "Our own correction for the longest sound waves, which phono3py's mesh samples poorly, gives 12% of the conductivity.", "The grains' walls are taken to scatter every phonon. The conductivity in grains includes 0.19 W/(m K) of tunnelling, which was calculated again with the walls' scattering added to the modes' widths. The values by axis within one grain include tunnelling.", "Tunnelling isn't calculated again for the mean values without four-phonon scattering and with one isotope of each element, but is held at 0.19 W/(m K).", "By the fitted force constants, the lowest optical mode at Γ is 66 cm⁻¹, with 96% of its kinetic energy on Se (88% on Se1); and the lowest mode of the waves that double the cell, at q = (1/2, 1/2, 0), is 50 cm⁻¹, with 74% of its kinetic energy on Se (47% on Se2 and 27% on Se1) and 26% on Sc (15% on Sc2 and 11% on Sc1). A mode can be low because its atoms are heavy, so these shares needn't show which atom is held most loosely.", "A separate calculation of its harmonic spectrum, by frozen waves, found no imaginary mode at its own wavevectors.", "The remaining notes are on the crystal's structure and ground state.", "The crystal lies 35 meV per atom above another structure of this formula, one from the Materials Project in space group Fddd.", "At its size, the gap in r²SCAN is typically 20 to 40% too narrow, by our tests, and can be under half the real one."]}, "run_times": {"this_property": ["Drawing of randomly displaced supercells: 2 s on 4 vCPUs (AMD EPYC).", "r²SCAN single point, 92 runs: from 7 s (40 atoms, 2×2×2 k-mesh) to 70 s (50 atoms, 12 k-points) on 16 vCPUs, summing to 29 min.", "r²SCAN single point, 54 runs: from 16 s (30 atoms, 2×2×2 k-mesh) to 44 s (30 atoms, 12 k-points) on 4 vCPUs, summing to 25 min.", "r²SCAN DFPT permittivity and Born charges with their ground state (10 atoms, 96 k-points, further k-points of its own for the field's response): 81 s on 16 vCPUs (Intel Xeon).", "phono3py and FourPhonon, phonon Boltzmann transport with three-phonon scattering and randomly sampled four-phonon processes, after a fit of force constants to given forces (10 atoms, 990 three-phonon q-points): 8.2 min on 16 vCPUs (AMD EPYC).", "Together these used 12 vCPU-hours."]}}